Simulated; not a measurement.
{"formula": "CsZnBr3", "space_group": "C2/m", "property": "Bader charges", "method": {"name": "r²SCAN+rVV10, with Bader's analysis of the density", "program": "our DFT code", "known_error": "In our tests on over 100 crystals, our DFT code's and VASP's mean charges of an element differed by 0.01 e in the median, and by about 0.3 e at most, in perchlorates, where our DFT code's match a calculation with all the electrons."}, "notes": ["Sites are numbered by element in the order of the structure's list, and are given only where an element's atoms differ by 0.05 e or more.", "A Bader charge is not an oxidation state: in a salt it's usually smaller, and in an alloy it also counts how the atoms share the space.", "Our own script averages the atoms' charges, and gives any maximum of the density on a bond between two like atoms of a non-metal or metalloid to those atoms.", "The remaining notes are on the crystal's structure and ground state.", "The gap of a halide in r²SCAN+rVV10 is typically 25 to 35% too narrow, by our tests."], "caution": "The crystal's structure or ground state is in some doubt; see the notes after the results.", "values": {"mean_charges_e": {"Cs": 0.86, "Zn": 1.01, "Br": -0.62}, "charges_of_unlike_sites_e": {"Br1": -0.57, "Br2": -0.65}, "mean_basin_volumes_Å3": {"Cs": 38.8, "Zn": 13.7, "Br": 39.6}}, "structure": {"cell": {"a": 11.791, "b": 10.12, "c": 5.748, "beta": 90.12}, "sites": [["Cs", "4i", 0.1777, 0, 0.7397], ["Zn", "4g", 0, 0.3379, 0], ["Br", "4i", 0.3912, 0, 0.2294], ["Br", "8j", 0.1194, 0.2111, 0.2426]], "relaxed_in": "r²SCAN+rVV10", "starting_structure": "a calculated one from the Open Quantum Materials Database"}, "ground_state": {"method": "r²SCAN+rVV10", "program": "our DFT code", "energy_above_hull_meV_per_atom": 0, "magnetic_order": "none"}, "notes_on_the_results": {"notes": ["The remaining notes are on the crystal's structure and ground state.", "Learned potentials relaxed some other structures of this formula and put them higher, and DFT didn't calculate them, so one may still be lower."]}, "run_times": {"this_property": ["Our DFT code, r²SCAN+rVV10 single point with Bader charges (10 atoms, 120 k-points): 10 s on 16 vCPUs (Intel Xeon)."]}}